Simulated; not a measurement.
{"material": "amorphous SiO₂/largely crystalline HfO₂ with an oxide layer of 50% Ba and 50% La", "family": "dipole layers between amorphous silica and largely crystalline hafnia", "design": {"dopant": "Ba", "codopant": "La", "share": 50}, "added_cations_1e14_per_cm2": {"Ba": 3.63, "La": 3.63}, "method": "Learned potentials made this structure. NEP89 quenched the two films, and PET-MAD relaxed them, and then, with every mass set to 25 u, melted the middle of the stack at 5000 K, held it at 3200 K for 4.5 ps, cooled it to 1400 K in 9 ps and then to 100 K, and relaxed it. r²SCAN at 500 eV (PAW, Γ point, dipole correction) then relaxed it for up to 12 steps, towards 0.12 eV/Å. Atoms tagged 0 stayed where the potentials put them, and those tagged 2 moved as one body. The undoped stacks' and crystalline oxides' values were calculated beforehand in the DFT code, with the same PAW files. A threshold shift is the vacuum step of a blank, which is the same stack with a layer of HfO₂, less this stack's.", "check_against_measurements": "This method missed its check: for six elements, differences between mean shifts were 0.32 V off, where 0.25 was allowed and predicting no change gives 0.44. That supports a large change's direction, and not its size. The other quantities are unchecked. No measured shift was compared for Ba.", "limits": "There is no silicon channel, gate metal or fixed charge, and the layer was put at the interface by hand. The potentials have no explicit long-range electrostatics. PET-MAD's energies favour large dipoles more than r²SCAN's do, so it probably exaggerates differences between layers. The slab's free faces can set its gap. The melt's height is fixed by an assumed volume for each oxide, which the added thickness mostly repeats.", "note": "This is one small glass. Its step scatters from glass to glass by 0.6 to 1.2 V, depending on the layer, so only the mean of many is a prediction. A state's shares are as the DFT code divides it among the atoms, and another division would give other shares.", "zero_of_the_shifts": "The blank only adds HfO₂ to HfO₂, which should shift nothing, yet its vacuum step lies 0.26 ± 0.05 V from that of the stack with no layer, for an unknown cause. So the zero of these shifts is unsure by about that much, and those from the blank were mostly more negative than the measured ones.", "threshold_shift_of_all_cells_V": {"mean": -1.017, "standard_error": 0.071, "cells": 128, "mean_from_the_stack_with_no_layer": -0.752}, "r2SCAN": {"vacuum_step_hafnia_less_silica_eV": -0.292, "slab_gap_eV": 4.215, "highest_filled_state_shares": {"O": 0.95, "Si": 0.0, "Hf": 0.05, "La": 0.0, "Ba": 0.0}, "lowest_empty_state_shares": {"O": 0.64, "Si": 0.09, "Hf": 0.07, "La": 0.07, "Ba": 0.13}, "threshold_shift_V": -1.368, "largest_force_left_eV_per_angstrom": 0.245, "dopants": {"Ba": {"effective_coordination_number": 5.47, "oxygen_bond_angstrom": 2.708, "share_of_its_oxygens_on_Si": 0.5, "share_of_its_oxygens_on_Hf": 0.5}, "La": {"effective_coordination_number": 5.59, "oxygen_bond_angstrom": 2.43, "share_of_its_oxygens_on_Si": 0.38, "share_of_its_oxygens_on_Hf": 0.62}}, "Si_O_Si_bridges": 43, "oxygens_on_one_Si": 10, "O_O_bonds": 0}, "structure_from_the_learned_potentials": {"cell_angstrom": [10.5, 10.5, 30.0], "elements": "O O O O O O Si O O O O Si O Si O O O O O O Si Si O O O Si O O Si Si O O Si O O O Si Si O O O Si O Si O Si O O O O O Si Si Si O O Si Si O Si O Si O Si O O O Si O O O Si O Hf Hf O O Hf O Hf Hf O O Hf O O Hf O O O O O Hf Hf Hf O O O O O O Hf O Hf O O O Hf O Hf O Hf Hf Hf O O Hf O O O O O O Hf O O O O O O O O Hf O O O Hf Hf O O Hf Hf O O O O O O O La Ba La La La O O Ba Ba Ba O O O", "tags": "011100101001001010101011100101000010110010110100011001110010010011011101122211221122222221111111222122221222111221111121211112221121122121222111111111111111111111", "positions_angstrom": [[5.513, 0.102, 5.726], [9.308, 0.856, 10.013], [5.881, 6.486, 13.315], [6.197, 7.084, 10.631], [1.048, 9.253, 6.489], [4.401, 6.578, 8.614], [4.314, 3.166, 9.806], [0.268, 1.223, 5.685], [6.235, 3.102, 12.977], [9.171, 1.807, 7.671], [7.974, 6.078, 5.557], [6.5, 3.79, 11.546], [6.774, 4.021, 6.535], [9.333, 6.546, 8.298], [8.048, 0.849, 12.342], [2.059, 8.61, 8.803], [0.536, 7.525, 18.762], [5.366, 3.629, 8.617], [9.478, 6.78, 9.914], [2.837, 3.448, 9.176], [5.132, 7.646, 9.584], [8.251, 4.642, 6.335], [4.982, 4.083, 10.987], [2.566, 9.999, 16.46], [7.381, 2.763, 10.611], [6.03, 10.327, 8.74], [4.247, 4.987, 6.572], [6.626, 0.262, 10.171], [10.263, 1.562, 8.823], [2.421, 8.653, 10.342], [8.074, 7.434, 7.744], [4.642, 2.486, 6.318], [9.298, 1.867, 6.051], [9.106, 3.44, 5.613], [0.052, 5.694, 12.132], [2.879, 0.58, 6.225], [3.201, 0.77, 11.676], [0.352, 6.392, 10.701], [4.71, 0.629, 8.199], [7.489, 8.835, 5.63], [1.978, 1.585, 12.427], [4.408, 0.924, 6.609], [1.847, 2.237, 14.955], [1.037, 4.572, 12.839], [7.22, 0.104, 7.686], [6.055, 5.834, 14.896], [5.75, 8.758, 8.503], [9.016, 5.047, 7.724], [2.831, 7.26, 6.669], [1.915, 3.991, 11.564], [2.248, 10.133, 10.936], [1.318, 0.357, 6.605], [1.547, 7.996, 7.396], [1.526, 3.879, 9.988], [3.595, 7.144, 18.521], [1.115, 5.416, 9.661], [7.268, 7.373, 6.31], [4.265, 6.544, 6.992], [4.221, 0.255, 12.756], [5.257, 3.793, 7.004], [1.049, 0.831, 8.142], [6.933, 6.669, 12.056], [5.643, 7.14, 6.35], [7.098, 10.354, 6.074], [3.988, 1.75, 10.598], [3.959, 8.242, 10.562], [0.276, 7.023, 7.678], [7.838, 1.202, 10.798], [7.421, 5.122, 11.717], [0.325, 2.886, 9.587], [8.124, 0.929, 5.413], [0.969, 1.863, 13.686], [2.318, 9.909, 20.911], [0.504, 1.892, 24.157], [0.505, 7.147, 24.155], [5.757, 3.045, 24.578], [2.175, 4.676, 20.908], [5.779, 3.373, 19.445], [9.258, 8.297, 24.579], [9.256, 9.732, 23.051], [0.689, 0.786, 20.455], [2.469, 1.906, 20.561], [2.25, 8.295, 24.581], [7.504, 7.148, 24.16], [7.504, 0.643, 22.57], [4.004, 0.643, 22.568], [2.255, 4.481, 23.058], [5.755, 8.296, 24.587], [9.255, 5.854, 24.528], [4.763, 1.725, 18.705], [3.901, 9.856, 18.823], [2.434, 2.131, 17.566], [3.983, 5.998, 20.369], [3.978, 0.8, 17.052], [7.305, 0.64, 20.515], [5.725, 7.07, 20.214], [7.508, 3.369, 22.763], [4.005, 5.894, 22.573], [0.508, 5.886, 22.575], [9.165, 9.847, 17.164], [0.506, 3.36, 22.766], [4.004, 7.145, 24.159], [5.752, 0.605, 24.525], [2.254, 9.73, 23.05], [1.961, 5.021, 14.022], [0.505, 8.61, 22.757], [2.258, 5.852, 24.529], [5.756, 4.485, 23.054], [7.096, 4.767, 18.893], [2.282, 8.59, 19.24], [7.997, 7.251, 18.589], [5.754, 9.733, 23.056], [9.258, 4.483, 23.057], [7.592, 6.144, 20.352], [5.734, 9.941, 20.965], [9.284, 10.3, 20.77], [4.136, 0.665, 20.425], [8.514, 1.955, 16.16], [2.253, 3.042, 24.586], [5.655, 4.68, 20.995], [4.005, 3.368, 22.769], [0.955, 4.917, 18.619], [0.236, 2.274, 19.24], [2.092, 3.344, 19.176], [10.426, 0.715, 14.057], [9.254, 0.602, 24.523], [4.006, 8.616, 22.77], [0.504, 0.636, 22.572], [5.793, 1.995, 20.928], [4.792, 1.777, 15.551], [7.504, 5.895, 22.575], [7.505, 1.951, 18.889], [9.33, 8.707, 19.085], [9.255, 3.044, 24.583], [5.753, 5.854, 24.528], [2.284, 7.221, 20.711], [7.505, 1.899, 24.153], [0.492, 6.068, 20.379], [7.504, 8.617, 22.769], [2.253, 0.6, 24.522], [4.004, 1.895, 24.154], [7.61, 0.569, 17.327], [9.318, 7.427, 20.708], [3.986, 4.386, 18.97], [7.423, 9.808, 19.002], [1.262, 7.717, 11.061], [7.418, 4.93, 14.995], [0.718, 10.023, 18.897], [4.734, 4.906, 15.138], [5.805, 8.112, 18.061], [5.823, 9.332, 14.02], [4.005, 3.043, 13.993], [8.206, 2.886, 14.125], [0.677, 0.667, 16.629], [5.882, 7.163, 15.832], [5.954, 10.186, 16.664], [9.817, 9.468, 12.27], [9.137, 3.991, 17.861], [2.734, 5.782, 16.493], [7.932, 7.833, 12.477], [0.08, 3.254, 13.243], [9.293, 4.857, 20.772]]}, "structure_after_r2SCAN": {"cell_angstrom": [10.5, 10.5, 30.0], "elements": "O O O O O O Si O O O O Si O Si O O O O O O Si Si O O O Si O O Si Si O O Si O O O Si Si O O O Si O Si O Si O O O O O Si Si Si O O Si Si O Si O Si O Si O O O Si O O O Si O Hf Hf O O Hf O Hf Hf O O Hf O O Hf O O O O O Hf Hf Hf O O O O O O Hf O Hf O O O Hf O Hf O Hf Hf Hf O O Hf O O O O O O Hf O O O O O O O O Hf O O O Hf Hf O O Hf Hf O O O O O O O La Ba La La La O O Ba Ba Ba O O O", "tags": "011100101001001010101011100101000010110010110100011001110010010011011101122211221122222221111111222122221222111221111121211112221121122121222111111111111111111111", "positions_angstrom": [[5.513, 0.102, 5.726], [9.33, 0.797, 9.974], [6.06, 6.302, 13.138], [6.285, 7.093, 10.544], [1.048, 9.253, 6.489], [4.401, 6.578, 8.614], [4.325, 3.174, 9.807], [0.268, 1.223, 5.685], [6.368, 3.092, 12.877], [9.171, 1.807, 7.671], [7.974, 6.078, 5.557], [6.585, 3.756, 11.446], [6.774, 4.021, 6.535], [9.333, 6.546, 8.298], [8.104, 0.733, 12.296], [2.059, 8.61, 8.803], [2.13, 7.133, 18.43], [5.366, 3.629, 8.617], [9.504, 6.786, 9.906], [2.837, 3.448, 9.176], [5.164, 7.634, 9.569], [8.251, 4.642, 6.335], [5.04, 4.071, 10.962], [4.156, 9.744, 15.927], [7.411, 2.667, 10.516], [6.03, 10.327, 8.74], [4.247, 4.987, 6.572], [6.64, 0.185, 10.179], [10.263, 1.562, 8.823], [2.462, 8.64, 10.344], [8.074, 7.434, 7.744], [4.642, 2.486, 6.318], [9.298, 1.867, 6.051], [9.106, 3.44, 5.613], [0.069, 5.678, 12.139], [2.879, 0.58, 6.225], [3.331, 0.798, 11.662], [0.366, 6.363, 10.709], [4.71, 0.629, 8.199], [7.489, 8.835, 5.63], [2.204, 1.713, 12.39], [4.408, 0.924, 6.609], [2.112, 2.181, 14.945], [1.101, 4.612, 12.897], [7.22, 0.104, 7.686], [6.42, 5.631, 14.661], [5.75, 8.758, 8.503], [9.016, 5.047, 7.724], [2.831, 7.26, 6.669], [1.948, 4.07, 11.576], [2.356, 10.115, 10.989], [1.318, 0.357, 6.605], [1.547, 7.996, 7.396], [1.535, 3.878, 10.019], [5.103, 6.737, 18.307], [1.099, 5.395, 9.639], [7.268, 7.373, 6.31], [4.265, 6.544, 6.992], [4.366, 0.326, 12.761], [5.257, 3.793, 7.004], [1.049, 0.831, 8.142], [7.094, 6.579, 11.889], [5.643, 7.14, 6.35], [7.098, 10.354, 6.074], [4.081, 1.71, 10.517], [3.995, 8.207, 10.563], [0.276, 7.023, 7.678], [7.868, 1.127, 10.765], [7.55, 5.066, 11.436], [0.336, 2.868, 9.607], [8.124, 0.929, 5.413], [1.18, 1.853, 13.663], [3.899, 9.573, 20.605], [2.099, 1.499, 23.82], [2.1, 6.754, 23.818], [7.352, 2.652, 24.241], [3.748, 4.265, 20.527], [7.427, 2.966, 19.139], [10.853, 7.904, 24.242], [10.85, 9.339, 22.714], [2.286, 0.423, 20.091], [4.057, 1.54, 20.084], [3.845, 7.902, 24.244], [9.099, 6.755, 23.823], [9.099, 0.25, 22.233], [5.599, 0.25, 22.231], [3.85, 4.088, 22.721], [7.35, 7.903, 24.25], [10.85, 5.461, 24.191], [6.351, 1.352, 18.358], [5.396, 9.488, 18.46], [4.116, 1.891, 16.935], [5.56, 5.582, 20.052], [5.601, 0.401, 16.742], [8.886, 0.2, 20.199], [7.309, 6.655, 19.857], [9.103, 2.976, 22.426], [5.6, 5.501, 22.236], [2.103, 5.493, 22.238], [10.73, 9.544, 16.851], [2.101, 2.967, 22.429], [5.599, 6.752, 23.822], [7.347, 0.212, 24.188], [3.849, 9.337, 22.713], [1.937, 5.192, 14.09], [2.1, 8.217, 22.42], [3.852, 5.46, 24.192], [7.351, 4.092, 22.717], [8.743, 4.337, 18.547], [3.85, 8.174, 19.047], [9.571, 6.84, 18.205], [7.349, 9.34, 22.718], [10.853, 4.09, 22.72], [9.164, 5.721, 19.996], [7.279, 9.53, 20.62], [10.884, 9.913, 20.413], [5.728, 0.294, 20.104], [9.439, 1.791, 15.999], [3.848, 2.649, 24.249], [7.31, 4.294, 20.656], [5.6, 2.975, 22.432], [2.547, 4.534, 18.25], [1.908, 1.788, 18.666], [3.768, 3.007, 18.695], [10.808, 0.544, 13.866], [10.849, 0.209, 24.186], [5.601, 8.223, 22.433], [2.099, 0.243, 22.234], [7.361, 1.581, 20.612], [6.236, 1.359, 15.074], [9.099, 5.502, 22.238], [9.122, 1.512, 18.656], [10.853, 8.296, 18.77], [10.85, 2.651, 24.246], [7.348, 5.461, 24.191], [3.83, 6.822, 20.501], [9.1, 1.506, 23.816], [2.077, 5.629, 20.06], [9.099, 8.224, 22.432], [3.848, 0.207, 24.185], [5.599, 1.502, 23.817], [9.1, 0.171, 17.037], [10.881, 7.023, 20.355], [5.634, 3.957, 18.7], [8.967, 9.353, 18.69], [1.316, 7.682, 11.047], [7.779, 4.766, 14.715], [2.327, 9.606, 18.59], [5.118, 4.691, 15.012], [7.26, 7.664, 17.711], [6.134, 9.219, 13.778], [4.479, 2.617, 14.271], [8.279, 2.562, 14.169], [2.19, 0.319, 16.449], [6.359, 6.959, 15.601], [7.419, 9.821, 16.364], [9.963, 9.421, 12.194], [10.759, 3.549, 17.416], [3.406, 6.153, 16.097], [8.073, 7.743, 12.353], [0.254, 3.222, 13.336], [10.903, 4.439, 20.442]]}, "run_times": ["melt and quench of 2 cells with the learned potential PET-MAD, 64 runs (162 atoms): 1,986 to 5,332 s each on 4 vCPUs (AMD EPYC, Intel Xeon).", "r²SCAN relaxation, 128 runs (162 atoms): 138 to 1,000 s each on 16 vCPUs (AMD EPYC, Intel Xeon).", "HSE06 single point, 4 runs (162 atoms): 457 to 751 s each on 16 vCPUs (AMD EPYC)."]}